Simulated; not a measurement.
{"formula": "NH4ScAs2O7", "space_group": "P2_1/c", "property": "effective masses", "method": {"name": "r²SCAN without spin–orbit coupling or phonons, as the bare bands' conductivity masses, averaged over each edge's carriers at 300 K", "program": "The DFT code and BoltzTraP2 26.3.1", "known_error": "We have no test on bands as narrow as its holes', whose masses depend strongly on the functional, and whose real carriers often hop as small polarons, while in our tests the electrons' masses of 12 semiconductors were 8% off HSE06's."}, "notes": ["A carrier's mass is the harmonic mean over directions.", "The distance to the next band is the least at one k-point, among the states within 0.1 eV of the edge.", "Coordinates of k are in the reciprocal axes of the conventional cell.", "The remaining notes are on the crystal's structure and ground state.", "The gap in r²SCAN is typically 20 to 30% too narrow, by our tests."], "caution": "The crystal's structure or ground state is in some doubt; see the notes after the results.", "structure": {"cell": {"a": 7.826, "b": 10.795, "c": 8.851, "beta": 107.8}, "sites": [["N", "4e", 0.1793, 0.1552, 0.0542], ["H", "4e", 0.1075, 0.1221, 0.1264], ["H", "4e", 0.0989, 0.2122, -0.0314], ["H", "4e", 0.2113, 0.08, -0.0023], ["H", "4e", 0.2967, 0.1964, 0.1214], ["Sc", "4e", 0.238, 0.6055, 0.2591], ["As", "4e", 0.1321, 0.5937, 0.8298], ["As", "4e", 0.4411, 0.6332, 0.6915], ["O", "4e", 0.0054, 0.5153, 0.2749], ["O", "4e", 0.0822, 0.7315, 0.741], ["O", "4e", 0.1467, 0.5964, 0.019], ["O", "4e", 0.306, 0.6121, 0.5075], ["O", "4e", 0.3435, 0.5493, 0.8156], ["O", "4e", 0.3582, 0.0691, 0.776], ["O", "4e", 0.4591, 0.7199, 0.2565]], "relaxed_in": "r²SCAN", "starting_structure": "a measured one from the Crystallography Open Database"}, "values": {"electron_mass_mₑ": 0.63, "electron_masses_by_direction_mₑ": {"at 4° from c": 0.57, "at 4° from the normal to the bc plane": 0.65, "along b": 0.68}, "electron_density_of_states_mass_mₑ": 0.61, "effective_density_of_conduction_states_at_300_K_per_cm3": 1.2e+19, "conduction_bottom_at": "Γ", "distance_to_the_next_conduction_band_eV": 0.48, "hole_mass_mₑ": 5.2, "hole_masses_by_direction_mₑ": {"at 2° from the normal to the ab plane": 2.5, "along b": 8.4, "at 2° from a": 14}, "hole_density_of_states_mass_mₑ": 5.7, "effective_density_of_valence_states_at_300_K_per_cm3": 3.4e+20, "valence_top_at": "zone-boundary point k = (0.5, 0, 0)", "distance_to_the_next_valence_band_eV": 0.0}, "ground_state": {"method": "r²SCAN", "program": "dft", "energy_above_hull_meV_per_atom": 20, "magnetic_order": "none"}, "notes_on_the_results": {"notes": ["The remaining notes are on the crystal's structure and ground state.", "Learned potentials relaxed some other structures of this formula and put them higher, and DFT didn't calculate them, so one may still be lower."]}, "run_times": {"this_property": ["r²SCAN single point with band energies, 5 runs (60 atoms, 16 k-points): from 20 s (bands at 26 k-points) to 2.9 min (bands at 320 k-points) on 16 vCPUs (AMD EPYC), summing to 7.4 min.", "BoltzTraP2, band interpolation and Boltzmann transport (60 atoms, 12 bands, 429 irreducible k-points): 3 s on 4 vCPUs (Intel Xeon).", "Together these used 2.0 vCPU-hours."]}}